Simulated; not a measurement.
{"formula": "Sc3Hf4TiN8", "space_group": "R-3m", "property": "optical response and colour of a metal", "method": {"name": "r²SCAN", "program": "dft", "known_error": "In our tests on 21 metals, its reflectance near 633 nm missed the measured one by 4 percentage points in the median, but by 19 to 28 in copper, TiN and AuAl₂, and in an earlier test by 38 in VN."}, "notes": ["The spectrum is that of independent particles, without local fields or spin–orbit coupling. The free electrons' damping isn't calculated, but taken as 0.1 eV. The transitions between bands are smeared by 0.1 eV, and their lifetimes, which would smooth peaks and dips, are left out.", "A reflectance is a flat surface's at normal incidence, and the colour is that of its mirror reflection in daylight. They and ε are means over polarisations. The film is free-standing and has that mean ε, and the sunlight is AM1.5G. The sphere is far smaller than the wavelength, and a value for a range is a mean over photon energy. The dip is the lowest clear local minimum from 390 to 750 nm, and its place is only rough.", "The lowest plasmon is taken as the first energy at which ε₁ rises through zero with an ε₂ under 2, or under 5 if that zero is sharp. The strongest peak of energy loss can lie far higher."], "caution": "The crystal's structure or ground state is in some doubt; see the notes after the results.", "structure": {"cell": {"a": 6.344, "c": 15.495}, "sites": [["Sc", "9d", 0.5, 0, 0.5], ["Hf", "3a", 0, 0, 0], ["Hf", "9e", 0.5, 0, 0], ["Ti", "3b", 0, 0, 0.5], ["N", "6c", 0, 0, 0.2515], ["N", "18h", 0.1653, 0.8347, 0.5837]], "relaxed_in": "r²SCAN", "starting_structure": "a calculated one from the Alexandria database"}, "values": {"unscreened_plasma_energy_of_free_electrons_eV": 5.91, "least_unscreened_plasma_energy_over_polarisations_eV": 5.7, "polarisation_of_plasmon_and_onset": "none, as they are those of the mean ε", "lowest_plasmon_eV": 2.62, "interband_onset_eV": null, "width_of_clear_window_above_plasmon_eV": 0.08, "reflectance_percent": {"450 nm": 7, "550 nm": 72, "633 nm": 86, "650 nm": 87}, "permittivity_at_633_nm": {"ε1": -7.2, "ε2": 1.7}, "dip_in_reflectance": {"wavelength_nm": 460, "reflectance_percent": 6}, "interband_ε2": {"0.5 eV": 73, "0.75 eV": 21, "1 eV": 8.6, "1.25 eV": 5.0, "1.5 eV": 2.8, "2 eV": 1.2, "3 eV": 2.1, "5 eV": 5.5}, "plasmonic_quality_−ε1/ε2_at_633_nm": 4.3, "colour_CIELAB": {"L*": 87, "a*": -5, "b*": 72, "C*": 72}, "sunlight_absorbed_by_an_opaque_piece_percent": 26, "daylight_through_a_10_nm_film_percent": 81, "width_of_hyperbolic_range_eV": 0.0, "absorption_of_a_small_sphere_in_water_um2_per_um3": {"400 to 700 nm": 49, "700 to 1350 nm": 2.5}, "mean_interband_ε2_from_800_to_2500_nm": 17}, "ground_state": {"method": "r²SCAN", "program": "dft", "energy_above_hull_meV_per_atom": 19, "magnetic_order": "none", "kind_of_order_is_decided_in_this_method": false}, "notes_on_the_results": {"notes": ["The free electrons' plasma energy is 5.91 eV (5.7 across c and 6.3 along c). With the transitions between bands, the lowest plasmon lies at 2.62 eV, where the mean ε₁ rises through zero and ε₂, with the free electrons' part, is 1.1.", "The mean ε₂ of the transitions between bands is already over 1 at 0.3 eV, the lowest energy that is looked at, so no onset is given. It stays under 1 from the plasmon up to 2.70 eV, which is a clear window of 0.08 eV, less than the transitions are smeared by.", "At 633 nm, depending on the polarisation, it reflects 85% across c and 88% along c, a contrast of 2 points by the unrounded values.", "Between 0.5 and 5 eV, a small sphere of it in water absorbs with its most prominent peak at 2.23 eV, where its cross-section for each volume is 170 μm² per μm³ and ε is −3.4 + 1.2i. The sphere's plasmon needs ε₁ near −3.5 and a small ε₂.", "The remaining notes are on the crystal's structure and ground state.", "The magnetic order is undecided, since the lowest states are too close to rank with confidence."]}, "run_times": {"this_property": ["r²SCAN single point with independent-particle optics (16 atoms, 7×7×7 k-mesh, 195 bands, k·p interpolation between the k-points): 2.8 min on 4 vCPUs (AMD EPYC)."]}}